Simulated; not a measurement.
{"formula": "Cu3NbSe4", "space_group": "P-43m", "property": "the gap in a hybrid whose share of exact exchange follows the crystal's screening", "method": {"name": "a dielectric-dependent hybrid, starting from the crystal as relaxed in r²SCAN", "program": "dft", "run_in": "DD-r²SCANH with spin–orbit coupling", "in_general": "DD-r²SCANH is r²SCAN with a share 1/ε∞ of exact exchange at every range. Elements beyond Ni bring spin–orbit coupling, except beside some lanthanides. Zero-point motion, narrowing wide gaps by up to 1 eV, is omitted. Allowing for both, over 39 solids (Riemelmoser et al., 2026, Nat. Commun. 17, 8323) its mean error was 0.1 eV for gaps under 4.5 eV and 0.4 above. HSE06 rivals it only below 2 eV. The DFT code gives the permittivity and the levels, and our own scripts find the band edges among them.", "caveats": ["This hybrid has no fitted number, but its authors chose r²SCAN as its base by agreement with measured band gaps, and this crystal may have been among those compared."]}, "notes": ["The DFT code calculated the crystal as relaxed in r²SCAN, with no atom moved, in the dielectric-dependent hybrid DD-r²SCANH, which here is r²SCAN with 14.4% exact exchange at every range.", "That share is the inverse of the electronic permittivity, which by perturbation theory in r²SCAN is 6.94."], "structure": {"cell": {"a": 5.663}, "sites": [["Cu", "3c", 0, 0.5, 0.5], ["Nb", "1b", 0.5, 0.5, 0.5], ["Se", "4e", 0.2505, 0.2505, 0.2505]], "relaxed_in": "r²SCAN", "starting_structure": "a calculated one from the Materials Project"}, "values": {"band_gap_by_DD-r²SCANH_in_eV": 2.36, "excess_of_the_least_direct_gap_over_the_band_gap_by_DD-r²SCANH_in_eV": 0.51, "electronic_permittivity_by_r²SCAN": 6.94}, "notes_on_the_results": {"notes": ["Band gap in DD-r²SCANH, with spin–orbit coupling: 2.36 eV, indirect, from R to X. The least direct gap is 2.88 eV, at X. Without the coupling the band gap is 2.39 eV."]}, "run_times": {"this_calculation": ["r²SCAN DFPT permittivity and Born charges with their ground state (8 atoms, 5×5×5 k-mesh, further k-points of its own for the field's response): 22 s on 4 vCPUs (AMD EPYC).", "r²SCAN-based global hybrid single point with band energies (8 atoms, 54 k-points, bands at 3 k-points): 42 s on 16 vCPUs (AMD EPYC).", "r²SCAN+SOC single point with band energies (8 atoms, 32 k-points, with a search for the band edges over many further k-points): 7 s on 16 vCPUs (AMD EPYC).", "r²SCAN-based global hybrid+SOC single point with band energies (8 atoms, 54 k-points, bands at 1 k-point): 2.3 min on 16 vCPUs (AMD EPYC).", "Together these used 51 vCPU-minutes."]}}